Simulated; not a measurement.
{"formula": "LaGaSnGe", "space_group": "Pmmm", "property": "Mössbauer parameters", "of": {"nucleus": "119Sn"}, "method": {"name": "r²SCAN", "program": "dft", "known_error": "In our tests its isomer shifts missed 27 measured ones by 0.12 mm/s on average, and its splittings were typically a quarter off, and too large for tin(II)."}, "notes": ["The parameters are for atoms at rest. Velocities are for the γ ray of 23.87 keV. The splitting has the sign of eQVzz, for the excited level's tabulated quadrupole moment Q of −132 mb (Stone, IAEA, INDC(NDS)-0833, 2021).", "The isomer shift is against CaSnO₃ or SnO₂, from the density at the nucleus by a straight line that is fitted to the measured shifts of 27 sites. How well it ranks similar crystals hasn't been tested.", "Spin–orbit coupling is left out, which can move the gradients at and beside Sn. In our tests it moved some heavy elements' by next to nothing, and Bi's in Bi₂Se₃ by over half.", "The remaining notes are on the crystal's structure and ground state.", "r²SCAN puts grey tin, the reference for Sn, about 0.1 eV per atom too far below white tin, the metal (against the real difference in Mehl et al., arXiv:2010.07168). So a metal's formation energy can be about 0.1 eV too high for each Sn atom, as our fit to measured intermetallics also finds, with a wide scatter. That changes its energy above the hull only where elemental Sn is a competing phase."], "structure": {"cell": {"a": 4.382, "b": 4.638, "c": 4.684}, "sites": [["La", "1a", 0, 0, 0], ["Ga", "1d", 0.5, 0, 0.5], ["Sn", "1g", 0, 0.5, 0.5], ["Ge", "1f", 0.5, 0.5, 0]], "relaxed_in": "r²SCAN", "starting_structure": "a calculated one from the Alexandria database"}, "values": {"sites": {"Sn": {"isomer_shift_mm_per_s": 2.34, "quadrupole_splitting_mm_per_s": -1.42, "Vzz_1e21_V_per_m2": 16.0, "asymmetry": 0.66, "Vzz_axis": "along a"}}}, "ground_state": {"method": "r²SCAN", "program": "dft", "energy_above_hull_meV_per_atom": 148, "magnetic_order": "none"}, "notes_on_the_results": {"notes": ["By Löwdin's projections, Sn's valence shell holds 1.40 s and 2.39 p electrons, of which the p orbital along the axis of Vzz holds 0.70 electrons, and the two across it 0.85 each on average. These counts move charge from anions to cations, so they compare only between sites with like neighbours, and to about 0.03 electron. In our tests an imbalance of under 0.2 electron followed the gradient poorly. In a few test crystals an s electron was worth about +3.6 mm/s of shift, and a p electron −0.4."]}, "run_times": {"this_property": ["r²SCAN single point with electric field gradients, 2 runs (4 atoms): 12 s (4,056 k-points) and 31 s (10,404 k-points) on 16 vCPUs (AMD EPYC).", "r²SCAN single point (4 atoms, 2,200 k-points): 32 s on 4 vCPUs (AMD EPYC).", "Together these used 14 vCPU-minutes."]}}